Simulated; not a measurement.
{"formula": "Rh3InSnS2", "space_group": "R-3m", "property": "optical response and colour of a metal", "method": {"name": "r²SCAN", "program": "dft", "known_error": "In our tests on 21 metals, its reflectance near 633 nm missed the measured one by 4 percentage points in the median, but by 19 to 28 in copper, TiN and AuAl₂, and in an earlier test by 38 in VN."}, "notes": ["The spectrum is that of independent particles, without local fields or spin–orbit coupling. The free electrons' damping isn't calculated, but taken as 0.1 eV. The transitions between bands are smeared by 0.1 eV, and their lifetimes, which would smooth peaks and dips, are left out.", "A reflectance is a flat surface's at normal incidence, and the colour is that of its mirror reflection in daylight. They and ε are means over polarisations. The film is free-standing and has that mean ε, and the sunlight is AM1.5G. The sphere is far smaller than the wavelength, and a value for a range is a mean over photon energy.", "The lowest plasmon is taken as the first energy at which ε₁ rises through zero with an ε₂ under 2, or under 5 if that zero is sharp. The strongest peak of energy loss can lie far higher. Over 8 eV ε₁ often grazes zero, so the plasmon can be many eV wide, and another zero could have counted. Its energy hasn't been tested against measurement."], "structure": {"cell": {"a": 5.69, "c": 13.319}, "sites": [["Rh", "9d", 0.5, 0, 0.5], ["In", "3b", 0, 0, 0.5], ["Sn", "3a", 0, 0, 0], ["S", "6c", 0, 0, 0.2857]], "relaxed_in": "r²SCAN", "starting_structure": "a calculated one, made by putting other elements into a structure from the Materials Project or the Crystallography Open Database and relaxing it with the learned potential PET-OMat"}, "values": {"unscreened_plasma_energy_of_free_electrons_eV": 1.45, "least_unscreened_plasma_energy_over_polarisations_eV": 1.28, "polarisation_of_plasmon_and_onset": "across c", "lowest_plasmon_eV": 14.28, "interband_onset_eV": null, "reflectance_percent": {"450 nm": 41, "550 nm": 46, "633 nm": 56, "650 nm": 57}, "permittivity_at_633_nm": {"ε1": -1.7, "ε2": 20}, "interband_ε2": {"0.5 eV": 13, "0.75 eV": 27, "1 eV": 25, "1.25 eV": 33, "1.5 eV": 25, "2 eV": 18, "3 eV": 11, "5 eV": 9.6}, "plasmonic_quality_−ε1/ε2_at_633_nm": 0.09, "colour_CIELAB": {"L*": 74, "a*": 7, "b*": 7, "C*": 10}, "sunlight_absorbed_by_an_opaque_piece_percent": 49, "daylight_through_a_10_nm_film_percent": 33, "width_of_hyperbolic_range_eV": 0.0, "absorption_of_a_small_sphere_in_water_um2_per_um3": {"400 to 700 nm": 15, "700 to 1350 nm": 3.6}, "mean_interband_ε2_from_800_to_2500_nm": 26}, "ground_state": {"method": "r²SCAN", "program": "dft", "energy_above_hull_meV_per_atom": 16, "magnetic_order": "none"}, "notes_on_the_results": {"notes": ["The free electrons' plasma energy is 1.45 eV (1.5 across c and 1.3 along c). The plasmon is given for light polarised across c, where the crystal conducts best. That polarisation's ε₁ first rises through zero at 0.20 eV, but with an ε₂ of 36 that is too damped to count as a plasmon. The lowest zero that is sharp, or has little loss, is the plasmon at 14.28 eV.", "Up to 8 eV, the mean ε₂ of the transitions between bands has a local peak of 34 at 1.3 eV. For light polarised across c, the ε₂ of the transitions between bands is already over 1 at 0.3 eV, the lowest energy that is looked at, so no onset is given. A clear window, in which it stays under 1 just above the plasmon, is looked for only where the plasmon lies under 5 eV.", "At 633 nm, by axis, ε is −6.8 + 22i across c and 8.4 + 16i along c. Depending on the polarisation, it reflects 62% across c and 45% along c, a contrast of 17 points.", "The absorption of a small sphere of it in water has no strong, clear peak between 0.5 and 5 eV, but rises to 61 μm² per μm³ by 5 eV. The sphere's plasmon needs ε₁ near −3.5 and a small ε₂.", "From 4.30 eV to 4.89 eV, ε₁ is negative for one polarisation and positive for another, and that is the widest of several such stretches. But to count as hyperbolic it has to be larger in size than ε₂ in both, and no such range is 0.05 eV wide. Within that stretch it comes nearest at 4.55 eV, where ε is −2.0 + 11i across c and 2.9 + 16i along c.", "The remaining notes are on the crystal's structure and ground state.", "The crystal lies 16 meV per atom above another structure of this formula, one from OQMD in space group R-3m too but with its atoms arranged differently."]}, "run_times": {"this_property": ["r²SCAN single point with independent-particle optics (7 atoms, 8×8×8 k-mesh, 99 bands, k·p interpolation between the k-points): 46 s on 4 vCPUs (AMD EPYC)."]}}